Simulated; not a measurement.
{"formula": "ScAu", "space_group": "Pnma", "property": "plasma frequency and Fermi velocity", "method": {"name": "r²SCAN", "program": "The DFT code and BoltzTraP2 26.3.1", "known_error": "In our tests on 28 metals, its plasma frequencies missed the measured ones by 13% in the median and were mostly too high, most of all in the magnets Fe and FeSn, at 1.7 and 2.6 times the measured."}, "notes": ["BoltzTraP2 interpolated the bands from 3938 irreducible k-points. The sums over the Fermi surface are at 300 K, without spin–orbit coupling. The plasma frequency is Drude's, unscreened. All electrons are taken to have one mean free path λ, which isn't calculated. Correlations that make electrons heavier are left out."], "caution": "The crystal's structure or ground state is in some doubt; see the notes after the results.", "values": {"plasma_frequency_eV": 2.88, "rms_fermi_velocity_1e5_m_per_s": 2.61, "resistivity_times_mean_free_path_1e-16_ohm_m2": 17.4, "lowest_plasma_frequency_eV": 2.37, "highest_plasma_frequency_eV": 3.26, "resistivity_times_mean_free_path_along_best_axis_1e-16_ohm_m2": 15.2, "resistivity_times_mean_free_path_along_worst_axis_1e-16_ohm_m2": 24.7}, "structure": {"cell": {"a": 6.553, "b": 4.562, "c": 5.364}, "sites": [["Sc", "4c", 0.1867, 0.25, 0.1574], ["Au", "4c", 0.0387, 0.25, 0.6635]], "relaxed_in": "r²SCAN", "starting_structure": "a calculated one from the Alexandria database"}, "ground_state": {"method": "r²SCAN", "program": "dft", "energy_above_hull_meV_per_atom": 8, "magnetic_order": "none"}, "notes_on_the_results": {"notes": ["The plasma frequency is 3.26 eV along a, 2.93 along b and 2.37 along c, with a root mean square of 2.88. On their own k-mesh, these sums have 0.93 states per eV and atom at the Fermi level.", "The resistivity times λ is 15.2 × 10⁻¹⁶ Ω m² along a, 15.2 along b and 24.7 along c, with a harmonic mean of 17.4.", "The remaining notes are on the crystal's structure and ground state.", "The crystal lies 8 meV per atom above another structure of this formula, one built by analogy with a form of YAu, in space group Cmcm.", "Spin–orbit coupling takes the ground state's density of states at the Fermi level from 0.89 to 0.70 per eV per atom. So large a change may come from a sharp peak, and is then unreliable."]}, "run_times": {"this_property": ["r²SCAN single point with band energies (8 atoms, 280 k-points, bands at 84 k-points): 18 s on 4 vCPUs (Intel Xeon).", "r²SCAN single point with band energies, 10 runs (8 atoms, 280 k-points): from 6 s (bands at 220 k-points) to 34 s (bands at 320 k-points) on 16 vCPUs, summing to 3.1 min.", "BoltzTraP2, band interpolation and Boltzmann transport, 4 runs (8 atoms, 6 bands): from 3 s (220 irreducible k-points) to 12 s (1,422 irreducible k-points) on 4 vCPUs (Intel Xeon), summing to 25 s.", "BoltzTraP2, band interpolation and Boltzmann transport (8 atoms, 6 bands, 3,938 irreducible k-points): 48 s on 32 vCPUs (Intel Xeon).", "Together these used 78 vCPU-minutes."]}}